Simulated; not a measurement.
{"formula": "Ba3In8Al3", "space_group": "C2/m", "property": "relaxed structure and formation energy", "method": {"name": "r²SCAN", "program": "dft", "known_error": "On alloys and other crystals with few anions or none in our tests, it missed measured formation enthalpies by 0.05 eV per atom and volumes by 1.5% on average. Its competing phases and elements may have used any of our builds. Put on one zero, their energies agreed within 0.13 meV per atom in nine of ten, but about one magnetic run in fifty ended in another state."}, "notes": ["A learned potential took the relaxation's first steps, and DFT finished it. No distortion of lower symmetry was looked for, except any that an order of spins or orbitals brings, so the crystal may be unstable against one.", "The hull is built from a list of measured and predicted phases of these elements, in the same method. Most of those were relaxed by a learned potential and then loosely by DFT, which in a few left the potential's cell as it was.", "The states at the Fermi level are averaged over about 0.1 eV.", "A label such as Ba1 counts that element's sites, in the structure's order.", "The formation energy is relative to bcc Ba, tetragonal In and fcc Al.", "Our list of phases has no other structure of this formula, so none was compared."], "structure": {"cell": {"a": 18.288, "b": 4.957, "c": 10.871, "beta": 126.66}, "sites": [["Ba", "2a", 0, 0, 0], ["Ba", "4i", 0.3133, 0, 0.3132], ["In", "4i", 0.1458, 0, 0.8667], ["In", "4i", 0.1553, 0, 0.4263], ["In", "4i", 0.3411, 0, 0.9657], ["In", "4i", 0.4964, 0, 0.7002], ["Al", "2c", 0, 0, 0.5], ["Al", "4i", 0.3413, 0, 0.7074]], "relaxed_in": "r²SCAN", "before_relaxation": {"source": "a calculated one from the Alexandria database", "space_group": "C2/m", "cell": {"a": 18.459, "b": 4.917, "c": 11.197, "beta": 127.22}, "sites": [["Ba", "2a", 0, 0, 0], ["Ba", "4i", 0.3165, 0, 0.3181], ["In", "4i", 0.145, 0, 0.8678], ["In", "4i", 0.1549, 0, 0.4246], ["In", "4i", 0.3388, 0, 0.9594], ["In", "4i", 0.4973, 0, 0.7075], ["Al", "2c", 0, 0, 0.5], ["Al", "4i", 0.3401, 0, 0.7084]]}}, "values": {"formation_energy_eV_per_atom": -0.378, "energy_above_hull_meV_per_atom": 88, "cohesive_energy_eV_per_atom": 2.96, "band_gap_eV": 0.0, "states_at_fermi_level_per_eV_per_atom": 0.41, "unenhanced_sommerfeld_coefficient_mJ_per_K2_per_mol_of_atoms": 0.97, "density_g_per_cm3": 5.93, "volume_Å3_per_atom": 28.23, "magnetic_order": "none", "dimensions_of_bonding": 3, "is_polar": false, "nearest_neighbours_Å": {"In–Al": 2.81, "In–In": 3.0, "Ba–In": 3.48}, "neighbours": {"Ba1": "12 In (4 at 3.66, 4 at 3.72 and 4 at 4.06 Å) and 4 Al at 3.70 Å", "Ba2": "10 In at 3.48 to 3.90 Å and 4 Al (2 at 3.66 and 2 at 3.69 Å)", "In1": "5 In (2 at 3.00, 1 at 3.05 and 2 at 3.31 Å), 1 Al at 3.21 Å and 4 Ba (2 at 3.50, 1 at 3.72 and 1 at 3.90 Å)", "In2": "4 Al (2 at 2.89, 1 at 2.91 and 1 at 3.38 Å), 2 In at 3.34 Å and 4 Ba (2 at 3.54, 1 at 3.72 and 1 at 3.76 Å) [2 more In at 3.75 Å]", "In3": "1 Al at 2.81 Å, 4 In (2 at 3.00, 1 at 3.02 and 1 at 3.05 Å) and 4 Ba (2 at 3.62 and 2 at 3.66 Å)", "In4": "3 Al (1 at 2.88 and 2 at 3.32 Å), 5 In (1 at 3.02, 2 at 3.31 and 2 at 3.34 Å) and 4 Ba (1 at 3.48, 1 at 3.57 and 2 at 4.06 Å)", "Al1": "8 In (2 at 3.21, 4 at 3.32 and 2 at 3.38 Å) and 4 Ba at 3.69 Å [cuboctahedron]", "Al2": "5 In at 2.81 to 2.91 Å and 4 Ba (2 at 3.66 and 2 at 3.70 Å)"}, "lowest_mixture_of_other_formulas": [{"formula": "BaIn4", "space_group": "I4/mmm", "share_of_atoms": 0.625, "formation_energy_eV_per_atom": -0.513, "structure_is_from": "the Materials Project"}, {"formula": "BaAl4", "space_group": "I4/mmm", "share_of_atoms": 0.268, "formation_energy_eV_per_atom": -0.28, "structure_is_from": "the Materials Project"}, {"formula": "BaIn2", "space_group": "Imma", "share_of_atoms": 0.107, "formation_energy_eV_per_atom": -0.655, "structure_is_from": "the Materials Project"}], "energy_above_that_mixture_meV_per_atom": 88}, "notes_on_the_results": {"notes": ["No moments survive from a start with parallel spins."]}, "run_times": {"relaxation_and_ground_state": ["The learned potential PET-MAD, first guess at the structure, which DFT may not use (14 atoms): 13 s on 4 vCPUs (AMD EPYC).", "r²SCAN single point, 2 runs (14 atoms): 21 s (96 k-points, light settings) and 30 s (36 k-points, spin-polarised) on 4 vCPUs (Intel Xeon).", "r²SCAN single point, 2 runs (14 atoms): 12 s (240 k-points) and 14 s (96 k-points, spin-polarised, light settings) on 16 vCPUs (AMD EPYC).", "r²SCAN relaxation (14 atoms, 96 k-points, 6 steps): 19 s on 16 vCPUs (AMD EPYC).", "r²SCAN single point with band energies (14 atoms, 135 k-points, bands at 182 k-points): 21 s on 16 vCPUs (AMD EPYC).", "Together these used 22 vCPU-minutes."]}}